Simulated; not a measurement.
{"material": "LaGe on GaAs(110)", "family": "metallic compounds on III–V and II–VI semiconductors", "design": {"semiconductor": "GaAs", "face": "(110)", "contact": "LaGe"}, "name": "LaGe on GaAs(110)", "semiconductor": "GaAs", "semiconductor_face": "(110)", "contact": "LaGe", "contact_structure": "relaxed from COD 7222537", "contact_space_group": "Cmcm", "spin": "none, so any magnetic order is left out", "terminating_element": null, "segregated_element": null, "method": "Periodic cells of alternating semiconductor and contact, each with two interfaces and its own orientation of the contact, which takes the strain. The learned potential PET-MAD chose each cell's endings and arrangement. Our DFT code then relaxed all but the semiconductor's middle in r²SCAN (PAW, 480 eV). A barrier joins r²SCAN's Fermi level to the bulk's HSE06 band edges through the electrostatic potential in that middle, with spin–orbit coupling in the valence edge. It and the interface energy are means of the cell's two interfaces. The interface energy is against the bulk semiconductor and the strained contact, whose strain energy is the learned potential's, at the chemical potentials given, which are in the middle of any range that is left free, and against the pure element for any added atoms. That with no reservoir has each cell at the potentials that favour it least, of those that the two crystals allow. A relaxation has settled once its forces are under 0.12 eV/Å and the next step promises under 0.03 eV, or once they are under 0.35 eV/Å and two steps have gained under 0.03 eV.", "check_against_measurements": {"summary": "This method failed its comparison with measurements on such contacts. Against 47 published barriers of cleanly laid contacts on III–V crystals, nearly all pure metals and two on an antimony-covered face, it was 0.30 eV off (root mean square), and 0.19 eV too low on average. The difference between two contacts on one crystal was 0.22 eV off, which is worse than the 0.17 eV of predicting none, though the difference between two semiconductors under one metal did beat that. These compounds, the ordered alloys and interface energies are unchecked. So these values are this method's, and aren't known to be a real contact's.", "properties": {}}, "notes": ["arsenic's chemical potential is against its layers as r²SCAN relaxed them, which lie much further apart than in grey arsenic", "every interface is clean and at 0 K; the search lets the outer 3 to 4 Å of each crystal mix, which for a reactive metal can take up most or all of the contact, as that may be only 11 Å thick", "the search is short and can miss the lowest arrangement, and the barriers have no image lowering or band bending", "the k-mesh is shifted to leave out the zone's centre, so states at a band's very edge aren't sampled; a negative barrier means that the Fermi level lies in the band, and its size is rough", "VASP supplied the band edges' small steps from the k-mesh to the true extrema, and the spin–orbit shift"], "caution": "Some of these results are doubtful; see the notes after them.", "electron_barrier_eV": 0.56, "hole_barrier_eV": 0.67, "hse06_band_gap_eV": 1.23, "interface_energy_J_per_m2": -0.1, "interface_energy_with_no_reservoir_J_per_m2": 0.61, "values_are": "means over the cells", "cells_without_a_result": 0, "barrier_standard_error_eV": 0.11, "barrier_standard_error_is": "from the difference between a cell's two interfaces", "chemical_potentials_against_the_elements_eV": {"Ga": -0.45, "As": -0.45, "La": -0.95, "Ge": -0.95}, "cells": [{"contact_face": "(010)", "contact_strains_percent": [1.0, -3.3], "area_angstrom2": 90.9, "formula": "As52Ga50Ge24La33", "electron_barrier_eV": 0.45, "hole_barrier_eV": 0.78, "interface_energy_J_per_m2": -0.28, "rough_electron_barriers_at_the_semiconductors_upper_and_lower_faces_from_the_field_in_its_middle_eV": [0.62, 0.28], "depth_of_the_deepest_atom_whose_bonding_differs_from_the_bulks_angstrom": 6.0, "k_mesh": [4, 2, 1], "largest_force_eV_per_angstrom": 0.098, "relaxation_settled": true, "thickest_mixed_layer_angstrom": 2.8, "contact_atoms": 57, "contact_atoms_over_3.6_angstrom_from_the_semiconductors": 38, "structure_from_the_learned_potential": {"lattice_angstrom": [[8.019, 0.0, 0.0], [0.0, 11.341, 0.0], [-1.433, 0.493, 42.737]], "species": ["La", "La", "La", "Ge", "Ge", "Ge", "Ge", "Ge", "Ge", "La", "La", "La", "La", "La", "As", "La", "Ga", "As", "Ga", "Ga", "Ga", "As", "As", "La", "La", "As", "Ga", "As", "As", "Ga", "Ga", "As", "Ga", "Ga", "Ga", "Ga", "As", "As", "Ga", "As", "As", "Ga", "As", "Ga", "As", "Ga", "As", "Ga", "As", "Ga", "As", "Ga", "As", "Ga", "As", "Ga", "As", "Ga", "As", "Ga", "As", "Ga", "As", "Ga", "As", "Ga", "As", "Ga", "As", "Ga", "As", "Ga", "As", "Ga", "As", "Ga", "As", "Ga", "As", "Ga", "As", "Ga", "As", "Ga", "As", "Ga", "As", "Ga", "As", "Ga", "As", "Ga", "As", "Ga", "As", "Ga", "As", "As", "As", "As", "As", "Ga", "Ga", "Ga", "Ga", "Ga", "Ga", "Ga", "As", "As", "As", "As", "La", "Ga", "Ga", "As", "Ga", "As", "La", "La", "La", "As", "As", "La", "La", "La", "Ge", "Ge", "Ge", "Ge", "Ge", "Ge", "La", "La", "La", "La", "La", "La", "Ge", "Ge", "Ge", "Ge", "Ge", "Ge", "La", "La", "La", "La", "La", "La", "Ge", "Ge", "Ge", "Ge", "Ge", "Ge", "La", "La", "La"], "cartesian_positions_angstrom": [[0.5, 6.121, -17.485], [3.048, 2.407, -17.435], [5.732, 9.988, -17.201], [0.695, 9.168, -16.767], [5.977, 1.689, -16.703], [2.721, 10.768, -16.73], [5.607, 6.874, -16.749], [3.482, 5.446, -16.755], [0.111, 3.091, -16.628], [3.261, 8.206, -15.053], [5.814, 4.195, -14.882], [0.105, 0.377, -14.826], [1.865, 4.391, -14.378], [7.226, 7.575, -13.956], [5.669, 9.951, -13.766], [3.844, 0.824, -13.553], [4.41, 6.22, -13.145], [1.633, 9.672, -12.968], [1.893, 7.03, -12.621], [6.378, 2.365, -12.294], [1.108, 2.182, -12.39], [7.823, 4.439, -12.276], [4.004, 3.892, -12.23], [3.975, 8.799, -11.204], [7.438, 10.663, -11.225], [6.14, 7.101, -10.233], [4.121, 5.453, -10.214], [2.0, 1.417, -10.178], [2.021, 6.829, -10.07], [4.188, 11.586, -10.246], [7.969, 5.507, -10.079], [6.116, 1.681, -9.893], [0.133, 0.894, -8.608], [5.953, 8.412, -8.079], [1.998, 2.841, -8.065], [2.017, 8.446, -8.07], [4.002, 9.962, -8.158], [3.982, 4.307, -8.04], [5.977, 2.995, -7.866], [7.988, 9.792, -8.103], [0.004, 4.282, -7.993], [0.0, 0.0, -6.015], [6.015, 7.088, -6.015], [0.0, 5.671, -6.015], [6.015, 1.418, -6.015], [4.01, 0.0, -6.015], [2.005, 7.088, -6.015], [4.01, 5.671, -6.015], [2.005, 1.418, -6.015], [2.005, 2.835, -4.01], [0.0, 9.924, -4.01], [2.005, 8.506, -4.01], [0.0, 4.253, -4.01], [6.015, 2.835, -4.01], [4.01, 9.924, -4.01], [6.015, 8.506, -4.01], [4.01, 4.253, -4.01], [4.01, 5.671, -2.005], [2.005, 1.418, -2.005], [4.01, 11.341, -2.005], [2.005, 7.088, -2.005], [8.019, 5.671, -2.005], [6.015, 1.418, -2.005], [8.019, 11.341, -2.005], [6.015, 7.088, -2.005], [6.015, 8.506, 0.0], [4.01, 4.253, 0.0], [6.015, 2.835, 0.0], [4.01, 9.924, 0.0], [2.005, 8.506, 0.0], [0.0, 4.253, 0.0], [2.005, 2.835, 0.0], [0.0, 9.924, 0.0], [0.0, 0.0, 2.005], [6.015, 7.088, 2.005], [0.0, 5.671, 2.005], [6.015, 1.418, 2.005], [4.01, 0.0, 2.005], [2.005, 7.088, 2.005], [4.01, 5.671, 2.005], [2.005, 1.418, 2.005], [2.005, 2.835, 4.01], [0.0, 9.924, 4.01], [2.005, 8.506, 4.01], [0.0, 4.253, 4.01], [6.015, 2.835, 4.01], [4.01, 9.924, 4.01], [6.015, 8.506, 4.01], [4.01, 4.253, 4.01], [4.01, 5.671, 6.015], [2.005, 1.418, 6.015], [4.01, 0.0, 6.015], [2.005, 7.088, 6.015], [0.0, 5.671, 6.015], [6.015, 1.418, 6.015], [0.0, 0.0, 6.015], [6.015, 7.088, 6.015], [4.079, 4.19, 7.906], [0.04, 4.3, 8.028], [8.001, 10.01, 8.04], [3.984, 9.941, 8.099], [5.994, 8.522, 7.946], [2.041, 2.875, 7.99], [1.936, 8.539, 8.051], [6.13, 2.762, 8.071], [7.846, 5.885, 9.9], [3.98, 5.313, 10.008], [4.138, 11.358, 10.155], [5.733, 7.11, 10.074], [2.478, 1.79, 10.144], [6.249, 1.395, 10.17], [1.389, 7.771, 10.387], [7.035, 9.824, 10.822], [4.509, 3.04, 11.076], [2.253, 5.831, 11.774], [7.986, 4.374, 11.865], [1.419, 2.365, 12.216], [4.421, 10.416, 12.45], [5.332, 5.635, 12.749], [6.617, 1.59, 13.314], [2.186, 8.505, 13.378], [0.256, 10.546, 13.595], [4.071, 3.224, 13.643], [2.788, 0.812, 14.516], [1.026, 4.826, 14.542], [5.95, 8.953, 14.584], [6.311, 6.089, 15.774], [0.359, 7.448, 16.204], [0.569, 2.228, 16.353], [3.399, 9.701, 16.365], [5.37, 11.357, 16.414], [2.682, 3.593, 16.722], [5.632, 3.162, 16.781], [0.364, 10.499, 16.843], [3.318, 6.663, 16.993], [3.012, 1.007, 18.37], [5.775, 8.488, 18.222], [0.259, 4.873, 18.318], [2.802, 9.308, 19.01], [5.37, 5.494, 19.231], [0.005, 1.774, 18.983], [0.704, 7.853, 18.989], [3.228, 4.048, 19.206], [5.971, 0.229, 19.012], [0.351, 10.457, 20.741], [3.025, 6.726, 20.804], [5.678, 2.859, 20.784], [4.367, 10.445, 21.585], [7.056, 6.721, 21.555], [1.642, 2.848, 21.572], [1.939, 0.233, 23.309], [4.664, 7.834, 23.323], [7.314, 4.055, 23.173], [4.043, 1.731, 23.28], [6.759, 9.349, 23.332], [1.431, 5.513, 23.217], [1.701, 8.545, 24.028], [4.38, 4.766, 24.003], [6.988, 1.048, 24.068]]}, "structure_relaxed_in_r2scan": {"lattice_angstrom": [[8.019, 0.0, 0.0], [0.0, 11.341, 0.0], [-1.387, 0.483, 42.702]], "species": ["La", "La", "La", "Ge", "Ge", "Ge", "Ge", "Ge", "Ge", "La", "La", "La", "La", "La", "As", "La", "Ga", "As", "Ga", "Ga", "Ga", "As", "As", "La", "La", "As", "Ga", "As", "As", "Ga", "Ga", "As", "Ga", "Ga", "Ga", "Ga", "As", "As", "Ga", "As", "As", "Ga", "As", "Ga", "As", "Ga", "As", "Ga", "As", "Ga", "As", "Ga", "As", "Ga", "As", "Ga", "As", "Ga", "As", "Ga", "As", "Ga", "As", "Ga", "As", "Ga", "As", "Ga", "As", "Ga", "As", "Ga", "As", "Ga", "As", "Ga", "As", "Ga", "As", "Ga", "As", "Ga", "As", "Ga", "As", "Ga", "As", "Ga", "As", "Ga", "As", "Ga", "As", "Ga", "As", "Ga", "As", "As", "As", "As", "As", "Ga", "Ga", "Ga", "Ga", "Ga", "Ga", "Ga", "As", "As", "As", "As", "La", "Ga", "Ga", "As", "Ga", "As", "La", "La", "La", "As", "As", "La", "La", "La", "Ge", "Ge", "Ge", "Ge", "Ge", "Ge", "La", "La", "La", "La", "La", "La", "Ge", "Ge", "Ge", "Ge", "Ge", "Ge", "La", "La", "La", "La", "La", "La", "Ge", "Ge", "Ge", "Ge", "Ge", "Ge", "La", "La", "La"], "cartesian_positions_angstrom": [[0.457, 6.151, -17.42], [3.069, 2.398, -17.376], [5.705, 9.998, -17.204], [0.674, 9.186, -16.781], [6.02, 1.714, -16.778], [2.674, 10.774, -16.757], [5.542, 6.89, -16.791], [3.453, 5.455, -16.772], [0.112, 3.107, -16.715], [3.19, 8.231, -15.075], [5.784, 4.209, -14.878], [0.114, 0.396, -14.828], [1.849, 4.439, -14.388], [7.192, 7.565, -13.967], [5.63, 9.986, -13.815], [3.814, 0.907, -13.323], [4.362, 6.239, -13.177], [1.587, 9.674, -12.928], [1.873, 7.002, -12.626], [6.445, 2.291, -12.369], [1.06, 2.157, -12.393], [7.783, 4.395, -12.257], [3.939, 3.964, -12.244], [3.973, 8.786, -11.222], [7.372, 10.621, -11.21], [6.145, 7.11, -10.207], [4.129, 5.444, -10.206], [1.996, 1.409, -10.192], [2.016, 6.812, -10.075], [4.153, 11.533, -10.171], [7.953, 5.486, -10.074], [6.031, 1.685, -9.967], [0.06, 0.98, -8.618], [5.976, 8.41, -8.068], [2.016, 2.819, -8.082], [1.994, 8.443, -8.078], [3.995, 9.938, -8.123], [4.006, 4.287, -8.033], [6.017, 2.971, -7.895], [7.981, 9.814, -8.097], [0.032, 4.278, -7.977], [0.0, 0.0, -6.015], [6.015, 7.088, -6.015], [0.0, 5.671, -6.015], [6.015, 1.418, -6.015], [4.01, 0.0, -6.015], [2.005, 7.088, -6.015], [4.01, 5.671, -6.015], [2.005, 1.418, -6.015], [2.005, 2.835, -4.01], [0.0, 9.924, -4.01], [2.005, 8.506, -4.01], [0.0, 4.253, -4.01], [6.015, 2.835, -4.01], [4.01, 9.924, -4.01], [6.015, 8.506, -4.01], [4.01, 4.253, -4.01], [4.01, 5.671, -2.005], [2.005, 1.418, -2.005], [4.01, 11.341, -2.005], [2.005, 7.088, -2.005], [8.019, 5.671, -2.005], [6.015, 1.418, -2.005], [8.019, 11.341, -2.005], [6.015, 7.088, -2.005], [6.015, 8.506, 0.0], [4.01, 4.253, 0.0], [6.015, 2.835, 0.0], [4.01, 9.924, 0.0], [2.005, 8.506, 0.0], [0.0, 4.253, 0.0], [2.005, 2.835, 0.0], [0.0, 9.924, 0.0], [0.0, 0.0, 2.005], [6.015, 7.088, 2.005], [0.0, 5.671, 2.005], [6.015, 1.418, 2.005], [4.01, 0.0, 2.005], [2.005, 7.088, 2.005], [4.01, 5.671, 2.005], [2.005, 1.418, 2.005], [2.005, 2.835, 4.01], [0.0, 9.924, 4.01], [2.005, 8.506, 4.01], [0.0, 4.253, 4.01], [6.015, 2.835, 4.01], [4.01, 9.924, 4.01], [6.015, 8.506, 4.01], [4.01, 4.253, 4.01], [4.01, 5.671, 6.015], [2.005, 1.418, 6.015], [4.01, 0.0, 6.015], [2.005, 7.088, 6.015], [0.0, 5.671, 6.015], [6.015, 1.418, 6.015], [0.0, 0.0, 6.015], [6.015, 7.088, 6.015], [4.082, 4.197, 7.893], [0.037, 4.304, 8.031], [7.96, 10.022, 8.044], [3.944, 9.938, 8.072], [5.958, 8.524, 7.948], [2.052, 2.883, 7.99], [1.891, 8.546, 8.055], [6.119, 2.77, 8.078], [7.822, 5.904, 9.899], [3.977, 5.283, 10.027], [4.129, 11.333, 10.14], [5.712, 7.126, 10.061], [2.48, 1.786, 10.148], [6.223, 1.402, 10.184], [1.39, 7.792, 10.391], [7.049, 9.828, 10.87], [4.528, 3.057, 11.097], [2.235, 5.84, 11.73], [7.97, 4.355, 11.858], [1.384, 2.334, 12.205], [4.431, 10.431, 12.464], [5.38, 5.656, 12.771], [6.586, 1.58, 13.362], [2.2, 8.49, 13.371], [0.22, 10.504, 13.624], [4.072, 3.261, 13.688], [2.788, 0.806, 14.538], [1.126, 4.832, 14.52], [5.907, 8.875, 14.656], [6.361, 6.02, 15.806], [0.362, 7.424, 16.246], [0.618, 2.227, 16.4], [3.412, 9.704, 16.377], [5.36, 11.337, 16.401], [2.724, 3.574, 16.706], [5.663, 3.099, 16.855], [0.371, 10.495, 16.865], [3.339, 6.637, 16.978], [3.024, 1.013, 18.41], [5.818, 8.497, 18.256], [0.303, 4.869, 18.319], [2.824, 9.31, 18.998], [5.422, 5.497, 19.248], [0.014, 1.78, 19.016], [0.762, 7.837, 18.933], [3.287, 4.037, 19.191], [6.004, 0.244, 18.984], [0.376, 10.443, 20.76], [3.057, 6.714, 20.802], [5.694, 2.853, 20.822], [4.384, 10.424, 21.526], [7.092, 6.724, 21.546], [1.66, 2.856, 21.554], [1.979, 0.236, 23.285], [4.687, 7.821, 23.329], [7.35, 4.049, 23.24], [4.061, 1.73, 23.265], [6.754, 9.351, 23.32], [1.452, 5.525, 23.242], [1.714, 8.573, 23.984], [4.4, 4.764, 23.955], [7.021, 1.021, 23.994]]}}, {"contact_face": "(130)", "contact_strains_percent": [2.5, 0.6], "area_angstrom2": 68.2, "formula": "As43Ga39Ge14La18", "electron_barrier_eV": 0.6, "hole_barrier_eV": 0.63, "interface_energy_J_per_m2": -0.13, "rough_electron_barriers_at_the_semiconductors_upper_and_lower_faces_from_the_field_in_its_middle_eV": [0.39, 0.81], "k_mesh": [4, 4, 1], "largest_force_eV_per_angstrom": 0.205, "relaxation_settled": true, "thickest_mixed_layer_angstrom": 4.0, "contact_atoms": 32, "contact_atoms_over_3.6_angstrom_from_the_semiconductors": 9, "structure_from_the_learned_potential": {"lattice_angstrom": [[4.01, 5.671, 0.0], [-8.019, 5.671, 0.0], [-1.834, 4.025, 40.084]], "species": ["La", "Ge", "Ge", "La", "La", "Ga", "As", "La", "Ge", "Ge", "As", "As", "La", "Ga", "La", "La", "As", "As", "Ga", "Ga", "As", "As", "As", "Ga", "Ga", "As", "Ga", "As", "Ga", "Ga", "As", "Ga", "As", "Ga", "As", "Ga", "As", "Ga", "As", "Ga", "As", "Ga", "As", "Ga", "As", "Ga", "As", "Ga", "As", "Ga", "As", "Ga", "As", "Ga", "As", "Ga", "As", "Ga", "As", "Ga", "As", "Ga", "As", "Ga", "As", "Ga", "As", "Ga", "As", "Ga", "As", "Ga", "As", "Ga", "As", "As", "As", "Ga", "Ga", "Ga", "As", "Ga", "Ga", "As", "Ga", "As", "As", "La", "As", "As", "Ga", "As", "La", "La", "Ga", "Ge", "Ge", "La", "As", "La", "Ge", "Ge", "La", "La", "Ge", "Ge", "La", "La", "Ge", "Ge", "La", "La", "Ge", "Ge"], "cartesian_positions_angstrom": [[-1.53, 4.016, -19.112], [-2.211, 6.897, -17.941], [-4.555, 3.426, -17.945], [1.398, 6.35, -17.887], [-3.557, 9.571, -17.003], [-5.116, 6.266, -16.491], [-0.947, 5.406, -16.365], [0.506, 2.691, -16.153], [-2.506, 3.402, -16.097], [-4.849, 3.909, -15.397], [3.008, 5.864, -15.216], [-4.952, 7.93, -14.616], [-2.604, 6.154, -14.127], [2.382, 4.339, -13.344], [-6.524, 5.613, -13.302], [1.24, 7.588, -13.258], [0.012, 4.776, -12.486], [-3.971, 4.426, -12.075], [-1.83, 8.41, -12.063], [0.103, 2.322, -11.906], [-4.11, 9.464, -11.523], [-1.891, 1.518, -10.137], [-6.147, 7.104, -10.126], [0.092, 5.717, -10.098], [-4.01, 5.744, -10.046], [-1.943, 7.1, -9.983], [-4.03, 11.256, -9.843], [0.029, 4.28, -8.08], [-1.996, 2.858, -8.061], [1.964, 2.792, -8.048], [-4.012, 4.293, -8.04], [-1.976, 8.519, -7.985], [-4.033, 9.836, -7.912], [-4.01, 5.671, -6.015], [-2.005, 7.088, -6.015], [0.0, 0.0, -6.015], [-6.015, 7.088, -6.015], [0.0, 5.671, -6.015], [-2.005, 1.418, -6.015], [-2.005, 8.506, -4.01], [-4.01, 4.253, -4.01], [2.005, 2.835, -4.01], [-4.01, 9.924, -4.01], [-2.005, 2.835, -4.01], [0.0, 4.253, -4.01], [-4.01, 5.671, -2.005], [-2.005, 7.088, -2.005], [0.0, 0.0, -2.005], [-6.015, 7.088, -2.005], [0.0, 5.671, -2.005], [-2.005, 1.418, -2.005], [-2.005, 8.506, 0.0], [-4.01, 4.253, 0.0], [2.005, 2.835, 0.0], [-4.01, 9.924, 0.0], [-2.005, 2.835, 0.0], [0.0, 4.253, 0.0], [-4.01, 5.671, 2.005], [-2.005, 7.088, 2.005], [0.0, 0.0, 2.005], [-6.015, 7.088, 2.005], [0.0, 5.671, 2.005], [-2.005, 1.418, 2.005], [-2.005, 8.506, 4.01], [-4.01, 4.253, 4.01], [2.005, 2.835, 4.01], [-4.01, 9.924, 4.01], [-2.005, 2.835, 4.01], [0.0, 4.253, 4.01], [-4.01, 5.671, 6.015], [-2.005, 7.088, 6.015], [0.0, 0.0, 6.015], [-6.015, 7.088, 6.015], [0.0, 5.671, 6.015], [-2.005, 1.418, 6.015], [-4.076, 4.19, 7.942], [0.01, 4.231, 7.97], [-2.04, 2.873, 7.955], [-5.988, 8.544, 8.006], [-2.02, 8.392, 8.092], [-3.983, 9.953, 8.174], [0.161, 5.667, 9.909], [-4.031, 5.43, 10.008], [-5.907, 7.111, 10.028], [-0.109, 0.39, 10.04], [-2.108, 1.708, 10.048], [-1.999, 6.875, 10.117], [-3.73, 8.879, 11.551], [-4.641, 4.021, 11.948], [0.547, 4.458, 12.028], [1.423, 2.122, 12.411], [-0.257, 0.324, 12.676], [-1.822, 2.969, 12.867], [-0.817, 6.986, 13.215], [-3.489, 5.785, 13.133], [-4.847, 7.499, 14.303], [-2.993, 9.281, 14.569], [1.804, 4.538, 14.707], [-2.228, 7.205, 15.724], [0.532, 0.944, 15.635], [1.404, 7.461, 15.801], [-1.002, 3.775, 15.921], [-4.182, 4.434, 16.112], [-4.093, 8.484, 17.465], [0.878, 3.287, 17.751], [2.514, 5.551, 17.809], [-0.707, 6.228, 17.925], [-2.006, 2.828, 18.92], [-1.199, 9.191, 19.065], [-3.718, 5.642, 19.04], [-6.847, 6.186, 19.414], [1.365, 4.629, 20.583], [-1.654, 5.238, 21.031], [-0.077, 7.432, 21.062]]}, "structure_relaxed_in_r2scan": {"lattice_angstrom": [[4.01, 5.671, 0.0], [-8.019, 5.671, 0.0], [-1.905, 4.076, 40.185]], "species": ["La", "Ge", "Ge", "La", "La", "Ga", "As", "La", "Ge", "Ge", "As", "As", "La", "Ga", "La", "La", "As", "As", "Ga", "Ga", "As", "As", "As", "Ga", "Ga", "As", "Ga", "As", "Ga", "Ga", "As", "Ga", "As", "Ga", "As", "Ga", "As", "Ga", "As", "Ga", "As", "Ga", "As", "Ga", "As", "Ga", "As", "Ga", "As", "Ga", "As", "Ga", "As", "Ga", "As", "Ga", "As", "Ga", "As", "Ga", "As", "Ga", "As", "Ga", "As", "Ga", "As", "Ga", "As", "Ga", "As", "Ga", "As", "Ga", "As", "As", "As", "Ga", "Ga", "Ga", "As", "Ga", "Ga", "As", "Ga", "As", "As", "La", "As", "As", "Ga", "As", "La", "La", "Ga", "Ge", "Ge", "La", "As", "La", "Ge", "Ge", "La", "La", "Ge", "Ge", "La", "La", "Ge", "Ge", "La", "La", "Ge", "Ge"], "cartesian_positions_angstrom": [[-1.574, 4.017, -19.151], [-2.174, 6.943, -18.04], [-4.672, 3.394, -18.019], [1.307, 6.346, -17.978], [-3.635, 9.568, -17.033], [-5.274, 6.086, -16.441], [-1.021, 5.353, -16.43], [0.502, 2.6, -16.23], [-2.48, 3.35, -16.077], [-4.854, 3.751, -15.422], [2.861, 5.829, -15.249], [-4.941, 7.898, -14.668], [-2.571, 6.091, -14.096], [2.342, 4.251, -13.352], [-6.54, 5.577, -13.385], [1.277, 7.565, -13.178], [0.006, 4.745, -12.443], [-4.028, 4.41, -12.092], [-1.876, 8.357, -12.09], [0.135, 2.274, -11.879], [-4.123, 9.472, -11.54], [-1.879, 1.529, -10.114], [-6.147, 7.094, -10.094], [0.089, 5.73, -10.107], [-4.023, 5.74, -10.059], [-1.959, 7.111, -9.963], [-4.029, 11.243, -9.847], [0.031, 4.291, -8.068], [-1.992, 2.87, -8.051], [1.96, 2.79, -8.044], [-4.012, 4.297, -8.041], [-1.973, 8.517, -7.984], [-4.032, 9.833, -7.907], [-4.01, 5.671, -6.015], [-2.005, 7.088, -6.015], [0.0, 0.0, -6.015], [-6.015, 7.088, -6.015], [0.0, 5.671, -6.015], [-2.005, 1.418, -6.015], [-2.005, 8.506, -4.01], [-4.01, 4.253, -4.01], [2.005, 2.835, -4.01], [-4.01, 9.924, -4.01], [-2.005, 2.835, -4.01], [0.0, 4.253, -4.01], [-4.01, 5.671, -2.005], [-2.005, 7.088, -2.005], [0.0, 0.0, -2.005], [-6.015, 7.088, -2.005], [0.0, 5.671, -2.005], [-2.005, 1.418, -2.005], [-2.005, 8.506, 0.0], [-4.01, 4.253, 0.0], [2.005, 2.835, 0.0], [-4.01, 9.924, 0.0], [-2.005, 2.835, 0.0], [0.0, 4.253, 0.0], [-4.01, 5.671, 2.005], [-2.005, 7.088, 2.005], [0.0, 0.0, 2.005], [-6.015, 7.088, 2.005], [0.0, 5.671, 2.005], [-2.005, 1.418, 2.005], [-2.005, 8.506, 4.01], [-4.01, 4.253, 4.01], [2.005, 2.835, 4.01], [-4.01, 9.924, 4.01], [-2.005, 2.835, 4.01], [0.0, 4.253, 4.01], [-4.01, 5.671, 6.015], [-2.005, 7.088, 6.015], [0.0, 0.0, 6.015], [-6.015, 7.088, 6.015], [0.0, 5.671, 6.015], [-2.005, 1.418, 6.015], [-4.071, 4.21, 7.948], [0.015, 4.211, 7.956], [-2.047, 2.872, 7.964], [-5.965, 8.533, 8.01], [-2.017, 8.406, 8.081], [-3.977, 9.964, 8.145], [0.145, 5.652, 9.882], [-4.004, 5.477, 10.012], [-5.914, 7.114, 10.032], [-0.132, 0.374, 10.067], [-2.136, 1.705, 10.055], [-1.981, 6.915, 10.091], [-3.633, 8.937, 11.597], [-4.572, 4.083, 11.986], [0.648, 4.456, 12.002], [1.469, 2.129, 12.401], [-0.277, 0.419, 12.738], [-1.756, 3.044, 12.848], [-0.672, 7.007, 13.092], [-3.4, 5.937, 13.096], [-4.887, 7.482, 14.331], [-2.987, 9.217, 14.595], [1.837, 4.562, 14.752], [-2.211, 7.023, 15.579], [0.539, 0.948, 15.723], [1.401, 7.538, 15.803], [-0.974, 3.758, 15.936], [-4.194, 4.466, 16.084], [-4.004, 8.428, 17.438], [0.921, 3.339, 17.806], [2.507, 5.444, 17.9], [-0.731, 6.246, 17.95], [-2.02, 2.837, 18.922], [-1.263, 9.171, 19.09], [-3.718, 5.631, 19.091], [-6.88, 6.188, 19.405], [1.3, 4.678, 20.663], [-1.801, 5.3, 20.98], [-0.217, 7.48, 21.024]]}}, {"contact_face": "(001)", "contact_strains_percent": [1.0, -5.6], "area_angstrom2": 91.0, "formula": "As57Ga55Ge24La31", "electron_barrier_eV": 0.64, "hole_barrier_eV": 0.59, "interface_energy_J_per_m2": 0.1, "rough_electron_barriers_at_the_semiconductors_upper_and_lower_faces_from_the_field_in_its_middle_eV": [0.84, 0.44], "k_mesh": [4, 2, 1], "largest_force_eV_per_angstrom": 0.057, "relaxation_settled": true, "thickest_mixed_layer_angstrom": 2.1, "contact_atoms": 55, "contact_atoms_over_3.6_angstrom_from_the_semiconductors": 38, "structure_from_the_learned_potential": {"lattice_angstrom": [[4.01, 5.671, 0.0], [-12.029, 5.671, 0.0], [-3.239, 4.926, 45.063]], "species": ["Ge", "Ge", "Ge", "Ge", "Ge", "Ge", "La", "La", "La", "La", "La", "La", "Ga", "As", "As", "Ga", "Ga", "As", "Ga", "As", "La", "Ga", "Ga", "As", "Ga", "As", "Ga", "As", "As", "As", "As", "As", "As", "Ga", "Ga", "Ga", "Ga", "Ga", "Ga", "Ga", "Ga", "As", "As", "As", "As", "Ga", "As", "Ga", "As", "Ga", "As", "Ga", "As", "Ga", "As", "Ga", "As", "Ga", "As", "Ga", "As", "Ga", "As", "Ga", "As", "Ga", "As", "Ga", "As", "Ga", "As", "Ga", "As", "Ga", "As", "Ga", "As", "Ga", "As", "Ga", "As", "Ga", "As", "Ga", "As", "Ga", "As", "Ga", "As", "Ga", "As", "Ga", "As", "Ga", "As", "Ga", "As", "Ga", "As", "Ga", "As", "As", "As", "As", "As", "Ga", "Ga", "Ga", "Ga", "Ga", "Ga", "Ga", "As", "As", "Ga", "As", "As", "As", "Ga", "As", "As", "Ga", "Ga", "As", "La", "As", "La", "La", "La", "La", "La", "Ge", "Ge", "Ge", "Ge", "Ge", "Ge", "La", "La", "La", "La", "La", "La", "Ge", "Ge", "Ge", "Ge", "Ge", "Ge", "La", "La", "La", "La", "La", "La", "Ge", "Ge", "Ge", "Ge", "Ge", "Ge", "La", "La", "La", "La", "La", "La"], "cartesian_positions_angstrom": [[-4.356, 9.241, -18.624], [-11.002, 7.289, -18.492], [-1.709, 5.388, -18.532], [-6.432, 7.792, -18.131], [2.984, 5.837, -17.891], [-3.744, 3.958, -17.908], [0.212, 6.799, -16.579], [-6.431, 5.055, -16.588], [-3.769, 7.048, -16.464], [-8.946, 8.669, -16.338], [-6.251, 10.591, -16.359], [-0.819, 2.931, -16.219], [-3.578, 4.208, -15.203], [-1.74, 8.439, -14.769], [-6.285, 7.696, -14.569], [0.905, 4.643, -14.329], [-8.208, 6.002, -14.27], [-10.532, 7.204, -14.141], [-8.42, 11.009, -14.126], [-2.322, 1.374, -13.956], [-1.732, 5.935, -13.149], [-6.08, 3.325, -12.286], [-6.032, 8.551, -12.238], [-8.157, 4.564, -12.165], [-9.984, 8.263, -11.932], [-3.953, 4.412, -12.02], [-2.132, 2.726, -11.925], [-8.104, 9.846, -11.97], [0.058, 4.023, -11.93], [-1.994, 7.22, -10.224], [-5.988, 7.151, -10.137], [-1.999, 1.359, -9.937], [-10.052, 6.964, -9.916], [-0.006, 5.681, -10.027], [-7.978, 5.695, -10.004], [-3.989, 5.752, -9.999], [-8.053, 11.228, -9.968], [-6.0, 8.484, -8.053], [-1.97, 8.52, -8.044], [-10.056, 8.5, -8.004], [-2.018, 2.84, -7.988], [-7.993, 4.236, -8.034], [-0.033, 4.262, -8.028], [-3.987, 4.288, -8.029], [-8.03, 9.865, -7.969], [-8.019, 5.671, -6.015], [-6.015, 7.088, -6.015], [-4.01, 5.671, -6.015], [-2.005, 7.088, -6.015], [0.0, 0.0, -6.015], [-10.024, 7.088, -6.015], [0.0, 5.671, -6.015], [-2.005, 1.418, -6.015], [-6.015, 8.506, -4.01], [-8.019, 4.253, -4.01], [-6.015, 2.835, -4.01], [-4.01, 4.253, -4.01], [2.005, 2.835, -4.01], [-8.019, 9.924, -4.01], [-2.005, 2.835, -4.01], [0.0, 4.253, -4.01], [-8.019, 5.671, -2.005], [-6.015, 7.088, -2.005], [-4.01, 5.671, -2.005], [-2.005, 7.088, -2.005], [-12.029, 5.671, -2.005], [-10.024, 7.088, -2.005], [0.0, 5.671, -2.005], [-2.005, 1.418, -2.005], [-6.015, 8.506, 0.0], [-8.019, 4.253, 0.0], [-6.015, 2.835, 0.0], [-4.01, 4.253, 0.0], [2.005, 2.835, 0.0], [-8.019, 9.924, 0.0], [-2.005, 2.835, 0.0], [0.0, 4.253, 0.0], [-8.019, 5.671, 2.005], [-6.015, 7.088, 2.005], [-4.01, 5.671, 2.005], [-2.005, 7.088, 2.005], [0.0, 0.0, 2.005], [-10.024, 7.088, 2.005], [0.0, 5.671, 2.005], [-2.005, 1.418, 2.005], [-6.015, 8.506, 4.01], [-8.019, 4.253, 4.01], [-6.015, 2.835, 4.01], [-4.01, 4.253, 4.01], [-10.024, 8.506, 4.01], [-8.019, 9.924, 4.01], [-2.005, 2.835, 4.01], [0.0, 4.253, 4.01], [-8.019, 5.671, 6.015], [-6.015, 7.088, 6.015], [-4.01, 5.671, 6.015], [-2.005, 7.088, 6.015], [0.0, 0.0, 6.015], [-10.024, 7.088, 6.015], [0.0, 5.671, 6.015], [-2.005, 1.418, 6.015], [-8.019, 4.228, 8.003], [-8.036, 9.896, 7.985], [-0.039, 4.227, 8.005], [-3.979, 4.318, 8.106], [-10.048, 8.51, 8.001], [-6.027, 8.499, 8.005], [-1.959, 8.531, 8.045], [-2.046, 2.813, 8.023], [-8.036, 5.685, 9.959], [0.06, 5.632, 9.967], [-8.084, 11.273, 9.992], [-10.093, 7.037, 9.971], [-6.017, 7.093, 9.996], [-3.961, 5.758, 10.179], [-1.965, 1.463, 10.04], [-1.944, 7.253, 10.161], [-8.082, 9.805, 11.955], [-10.104, 8.34, 12.021], [-8.27, 4.451, 12.106], [0.062, 4.441, 12.192], [-6.148, 8.283, 12.137], [-6.138, 3.234, 12.298], [-4.142, 4.858, 12.483], [0.426, 7.405, 12.438], [-1.026, 1.496, 13.89], [-10.459, 5.693, 13.91], [-6.638, 5.874, 14.371], [-4.045, 7.835, 14.427], [-1.826, 4.31, 14.563], [2.21, 4.251, 14.525], [-6.943, 8.815, 15.873], [-1.733, 1.378, 16.206], [-4.34, 5.183, 16.261], [-8.842, 4.591, 16.328], [-2.298, 6.54, 16.827], [0.393, 2.739, 16.783], [-8.876, 7.412, 17.924], [0.413, 5.619, 18.087], [-6.319, 3.748, 18.058], [-5.169, 7.463, 18.135], [-7.683, 11.064, 17.998], [-2.527, 3.594, 18.202], [-8.9, 4.71, 19.588], [0.513, 2.803, 19.43], [-2.213, 6.615, 19.498], [-6.985, 8.902, 20.236], [-1.609, 1.289, 20.2], [-4.365, 5.123, 20.276], [-10.724, 6.235, 21.579], [-1.367, 4.349, 21.586], [-4.06, 8.146, 21.621], [-7.009, 6.066, 21.612], [2.384, 4.15, 21.555], [-0.298, 7.939, 21.579], [-7.001, 8.872, 22.961], [-1.633, 1.329, 22.88], [-4.335, 5.106, 22.922], [-8.889, 4.691, 23.754], [0.484, 2.826, 23.656], [-2.209, 6.614, 23.675], [-8.929, 7.515, 25.082], [0.415, 5.647, 25.045], [-6.234, 3.709, 25.151], [-5.121, 7.342, 25.092], [-7.817, 11.139, 25.006], [-2.478, 3.615, 25.022]]}, "structure_relaxed_in_r2scan": {"lattice_angstrom": [[4.01, 5.671, 0.0], [-12.029, 5.671, 0.0], [-3.238, 4.978, 45.05]], "species": ["Ge", "Ge", "Ge", "Ge", "Ge", "Ge", "La", "La", "La", "La", "La", "La", "Ga", "As", "As", "Ga", "Ga", "As", "Ga", "As", "La", "Ga", "Ga", "As", "Ga", "As", "Ga", "As", "As", "As", "As", "As", "As", "Ga", "Ga", "Ga", "Ga", "Ga", "Ga", "Ga", "Ga", "As", "As", "As", "As", "Ga", "As", "Ga", "As", "Ga", "As", "Ga", "As", "Ga", "As", "Ga", "As", "Ga", "As", "Ga", "As", "Ga", "As", "Ga", "As", "Ga", "As", "Ga", "As", "Ga", "As", "Ga", "As", "Ga", "As", "Ga", "As", "Ga", "As", "Ga", "As", "Ga", "As", "Ga", "As", "Ga", "As", "Ga", "As", "Ga", "As", "Ga", "As", "Ga", "As", "Ga", "As", "Ga", "As", "Ga", "As", "As", "As", "As", "As", "Ga", "Ga", "Ga", "Ga", "Ga", "Ga", "Ga", "As", "As", "Ga", "As", "As", "As", "Ga", "As", "As", "Ga", "Ga", "As", "La", "As", "La", "La", "La", "La", "La", "Ge", "Ge", "Ge", "Ge", "Ge", "Ge", "La", "La", "La", "La", "La", "La", "Ge", "Ge", "Ge", "Ge", "Ge", "Ge", "La", "La", "La", "La", "La", "La", "Ge", "Ge", "Ge", "Ge", "Ge", "Ge", "La", "La", "La", "La", "La", "La"], "cartesian_positions_angstrom": [[-4.379, 9.198, -18.641], [-11.007, 7.244, -18.569], [-1.699, 5.363, -18.575], [-6.445, 7.77, -18.102], [2.974, 5.797, -17.842], [-3.733, 3.924, -17.899], [0.179, 6.784, -16.595], [-6.438, 4.999, -16.648], [-3.786, 7.056, -16.434], [-8.903, 8.637, -16.311], [-6.236, 10.528, -16.354], [-0.757, 2.946, -16.301], [-3.613, 4.163, -15.244], [-1.72, 8.419, -14.737], [-6.281, 7.646, -14.529], [0.907, 4.761, -14.334], [-8.178, 5.92, -14.279], [-10.5, 7.127, -14.155], [-8.428, 11.019, -14.121], [-2.232, 1.474, -13.982], [-1.812, 5.896, -13.148], [-6.069, 3.302, -12.233], [-6.036, 8.527, -12.223], [-8.15, 4.522, -12.149], [-9.984, 8.259, -11.982], [-3.967, 4.403, -11.975], [-2.114, 2.74, -11.905], [-8.09, 9.838, -11.962], [0.076, 4.061, -11.934], [-1.996, 7.227, -10.2], [-5.993, 7.148, -10.111], [-1.994, 1.358, -9.938], [-10.052, 6.978, -9.938], [-0.014, 5.68, -10.026], [-7.981, 5.69, -10.01], [-3.988, 5.751, -9.977], [-8.044, 11.229, -9.975], [-6.004, 8.489, -8.048], [-1.979, 8.532, -8.039], [-10.052, 8.497, -8.015], [-2.019, 2.837, -7.993], [-8.002, 4.25, -8.029], [-0.029, 4.262, -8.024], [-3.987, 4.288, -8.013], [-8.028, 9.877, -7.969], [-8.019, 5.671, -6.015], [-6.015, 7.088, -6.015], [-4.01, 5.671, -6.015], [-2.005, 7.088, -6.015], [0.0, 0.0, -6.015], [-10.024, 7.088, -6.015], [0.0, 5.671, -6.015], [-2.005, 1.418, -6.015], [-6.015, 8.506, -4.01], [-8.019, 4.253, -4.01], [-6.015, 2.835, -4.01], [-4.01, 4.253, -4.01], [2.005, 2.835, -4.01], [-8.019, 9.924, -4.01], [-2.005, 2.835, -4.01], [0.0, 4.253, -4.01], [-8.019, 5.671, -2.005], [-6.015, 7.088, -2.005], [-4.01, 5.671, -2.005], [-2.005, 7.088, -2.005], [-12.029, 5.671, -2.005], [-10.024, 7.088, -2.005], [0.0, 5.671, -2.005], [-2.005, 1.418, -2.005], [-6.015, 8.506, 0.0], [-8.019, 4.253, 0.0], [-6.015, 2.835, 0.0], [-4.01, 4.253, 0.0], [2.005, 2.835, 0.0], [-8.019, 9.924, 0.0], [-2.005, 2.835, 0.0], [0.0, 4.253, 0.0], [-8.019, 5.671, 2.005], [-6.015, 7.088, 2.005], [-4.01, 5.671, 2.005], [-2.005, 7.088, 2.005], [0.0, 0.0, 2.005], [-10.024, 7.088, 2.005], [0.0, 5.671, 2.005], [-2.005, 1.418, 2.005], [-6.015, 8.506, 4.01], [-8.019, 4.253, 4.01], [-6.015, 2.835, 4.01], [-4.01, 4.253, 4.01], [-10.024, 8.506, 4.01], [-8.019, 9.924, 4.01], [-2.005, 2.835, 4.01], [0.0, 4.253, 4.01], [-8.019, 5.671, 6.015], [-6.015, 7.088, 6.015], [-4.01, 5.671, 6.015], [-2.005, 7.088, 6.015], [0.0, 0.0, 6.015], [-10.024, 7.088, 6.015], [0.0, 5.671, 6.015], [-2.005, 1.418, 6.015], [-8.012, 4.231, 8.001], [-8.025, 9.897, 7.98], [-0.037, 4.212, 7.992], [-3.983, 4.324, 8.097], [-10.036, 8.508, 8.0], [-6.019, 8.504, 8.006], [-1.954, 8.528, 8.038], [-2.057, 2.818, 8.007], [-8.032, 5.696, 9.958], [0.043, 5.601, 9.97], [-8.063, 11.282, 9.985], [-10.082, 7.058, 9.96], [-6.007, 7.096, 9.99], [-3.955, 5.751, 10.19], [-1.968, 1.431, 9.98], [-1.929, 7.229, 10.124], [-8.103, 9.81, 11.943], [-10.084, 8.287, 12.076], [-8.241, 4.424, 12.089], [0.055, 4.465, 12.242], [-6.156, 8.291, 12.144], [-6.136, 3.142, 12.256], [-4.193, 4.86, 12.493], [0.526, 7.466, 12.394], [-0.955, 1.516, 13.889], [-10.431, 5.622, 13.838], [-6.65, 5.914, 14.374], [-4.033, 7.848, 14.455], [-1.85, 4.312, 14.6], [2.196, 4.238, 14.563], [-6.962, 8.838, 15.874], [-1.746, 1.414, 16.178], [-4.353, 5.198, 16.239], [-8.829, 4.592, 16.35], [-2.314, 6.551, 16.903], [0.411, 2.773, 16.843], [-8.886, 7.425, 17.968], [0.421, 5.658, 18.1], [-6.328, 3.767, 18.069], [-5.229, 7.436, 18.175], [-7.725, 11.073, 17.994], [-2.531, 3.588, 18.206], [-8.912, 4.702, 19.616], [0.486, 2.798, 19.444], [-2.24, 6.61, 19.518], [-7.004, 8.925, 20.272], [-1.627, 1.293, 20.222], [-4.378, 5.116, 20.305], [-10.738, 6.237, 21.603], [-1.383, 4.343, 21.586], [-4.063, 8.152, 21.64], [-7.027, 6.065, 21.599], [2.348, 4.138, 21.567], [-0.329, 7.923, 21.585], [-7.015, 8.872, 22.956], [-1.647, 1.337, 22.861], [-4.364, 5.104, 22.909], [-8.902, 4.679, 23.794], [0.446, 2.817, 23.638], [-2.209, 6.608, 23.706], [-8.936, 7.543, 25.072], [0.429, 5.657, 25.051], [-6.21, 3.732, 25.153], [-5.155, 7.338, 25.069], [-7.843, 11.144, 25.002], [-2.515, 3.603, 24.976]]}}], "notes_on_the_results": {"notes": ["in cell 2 the two interfaces together are rich in the semiconductor's anions, as the search could choose among a face's endings and add atoms; a real contact with fewer to draw on could have another barrier", "in all of its cells the two crystals have mixed, so the interface isn't abrupt: the barrier there is that of the mixed layer found, and not of the contact's own crystal and face, and the interface energy includes the heat of that reaction, as far as this thin cell and short search let it go", "the search could add or remove atoms at the chemical potentials given, as if from a reservoir, and the interface energy includes what that gained; had the two crystals been their only source, with pure elements left over, the same cells would give 0.61 J/m², or less if those elements reacted in turn", "the calculated gap is 0.2 to 0.4 eV narrower than the measured one"]}, "run_times": ["structure search with the learned potential PET-MAD, 4 runs (110 to 167 atoms): 549 to 1,389 s each on 16 vCPUs (AMD EPYC).", "r²SCAN relaxation in our DFT code, 2 runs (114 to 159 atoms): 270 to 491 s each on 16 vCPUs (AMD EPYC, Intel Xeon).", "r²SCAN single point in our DFT code (159 atoms): 224 s on 60 vCPUs (AMD EPYC).", "r²SCAN single point in our DFT code (114 atoms): 283 s on 16 vCPUs (Intel Xeon).", "r²SCAN relaxation in our DFT code (167 atoms): 147 s on 60 vCPUs (AMD EPYC).", "r²SCAN single point in our DFT code (167 atoms): 641 s on 60 vCPUs (Intel Xeon)."]}